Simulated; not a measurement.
{"formula": "C18H6Mg3O12", "space_group": "R-3", "property": "spin–orbit splittings at the band edges", "method": {"name": "r²SCAN with spin–orbit coupling", "program": "dft", "known_error": "In our tests on 11 semiconductors with no atom heavier than tellurium, r²SCAN's split-off energies were typically 5% under the measured ones (in Carrier and Wei, arXiv:cond-mat/0403409), while its gaps are usually too narrow, and its spin splittings have had only one test against measurement (Sakano et al., arXiv:1205.3005)."}, "notes": ["The bands, and so the gap, were made self-consistent with spin–orbit coupling, with no atom moved.", "The crystal has an inversion, which with time reversal keeps every level twofold, so no band's spins are split.", "Coordinates of k are in the reciprocal axes of the conventional cell.", "The remaining notes are on the crystal's structure and ground state.", "The gap in r²SCAN+rVV10 is typically 20 to 30% too narrow, by our tests."], "values": {"r²SCAN_gap_without_the_coupling_eV": 3.54, "r²SCAN_gap_with_the_coupling_eV": 3.54, "valence_top_at": "zone-boundary point k = (0, 0.5, 1)", "conduction_bottom_at": "near k = (0.42, 0.12, 0.54)", "valence_spin_splitting_meV": 0, "valence_spin_splitting_coefficient_α_eV_Å": 0, "conduction_spin_splitting_meV": 0, "conduction_spin_splitting_coefficient_α_eV_Å": 0}, "structure": {"cell": {"a": 8.488, "c": 17.841}, "sites": [["Mg", "3a", 0, 0, 0], ["Mg", "6c", 0, 0, 0.1619], ["H", "18f", 0.0038, 0.2934, 0.41], ["C", "18f", 0.0017, 0.1649, 0.4059], ["C", "18f", 0.0022, 0.1653, 0.5938], ["C", "18f", 0.0021, 0.3294, 0.9123], ["O", "18f", 0.0024, 0.2, 0.2197], ["O", "18f", 0.0034, 0.1815, 0.9233]], "relaxed_in": "r²SCAN+rVV10", "starting_structure": "a measured one from the Crystallography Open Database"}, "ground_state": {"method": "r²SCAN+rVV10", "program": "dft", "energy_above_hull_meV_per_atom": 174, "magnetic_order": "none"}, "notes_on_the_results": {"notes": ["Without the coupling, neither edge is a threefold level that lies clear of the other bands, so no split-off energy is given.", "The remaining notes are on the crystal's structure and ground state.", "The crystal's relaxation began in space group P-1 with 39 atoms in the primitive cell, and ended within 0.03 Å of the higher symmetry of space group R-3."]}, "run_times": {"this_property": ["r²SCAN single point, 2 runs (39 atoms): 8 s (3×3×3 k-mesh) and 20 s (5×5×5 k-mesh) on 16 vCPUs (AMD EPYC).", "r²SCAN single point with band energies, 3 runs (39 atoms, 3×3×3 k-mesh): from 12 s (bands at 45 k-points) to 18 s (bands at 126 k-points) on 16 vCPUs (AMD EPYC), summing to 46 s.", "r²SCAN+SOC single point with band energies (39 atoms, 3×3×3 k-mesh, with a search for the band edges over many further k-points): 29 s on 16 vCPUs (AMD EPYC).", "Together these used 27 vCPU-minutes."]}}